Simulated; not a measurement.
{"formula": "Ag(BF4)2", "space_group": "C2/m", "property": "a calculation that gave no result", "of": {"calculation": "magnetocrystalline anisotropy", "settings": {"functional": "r2SCAN", "self-consistent": false}}, "method": {"name": "magnetocrystalline anisotropy, for the crystal as relaxed in r²SCAN+rVV10", "program": "dft"}, "notes": ["The remaining notes are on the crystal's structure and ground state.", "Without a U, the gap in r²SCAN+rVV10 of a compound with moments on an open d shell can be several times too narrow.", "r²SCAN+rVV10 can choose the wrong magnetic order, or give one to a crystal that really has none."], "caution": "The crystal's structure or ground state is in some doubt; see the notes after the results.", "structure": {"cell": {"a": 8.706, "b": 5.93, "c": 4.756, "beta": 92.8}, "sites": [["Ag", "2a", 0, 0, 0], ["B", "4i", 0.3182, 0, 0.671], ["F", "4i", 0.1465, 0, 0.67], ["F", "4i", 0.3519, 0, 0.3964], ["F", "8j", 0.1334, 0.3076, 0.1838]], "relaxed_in": "r²SCAN+rVV10", "starting_structure": "a calculated one from the Alexandria database"}, "ground_state": {"method": "r²SCAN+rVV10", "program": "dft", "energy_above_hull_meV_per_atom": 11, "magnetic_order": "ferromagnetic", "kind_of_order_is_decided_in_this_method": false}, "notes_on_the_results": {"notes": ["The anisotropy is not settled, since second variation couldn't be solved, and self-consistent runs alone aren't made for an order of so low a symmetry. The finest k-mesh has 80 points, with a smearing of 0.05 eV.", "The remaining notes are on the crystal's structure and ground state.", "The crystal's relaxation moved far from the starting structure.", "The magnetic order is undecided, since the lowest states are too close to rank with confidence.", "The gap depends on the order: in r²SCAN+rVV10 and on the same k-points, another state, with opposed spins and no net moment, has a gap that is 0.16 eV wider."]}, "run_times": {"this_calculation": ["r²SCAN single point with force-theorem magnetic anisotropy, stopped by an error (11 atoms, 80 k-points, spin-polarised): 13 s on 16 vCPUs (AMD EPYC).", "r²SCAN single point (11 atoms, 80 k-points, spin-polarised): 19 s on 4 vCPUs (AMD EPYC).", "pymatgen, Ewald sums of magnetic dipoles: 1 s on 4 vCPUs (Intel Xeon).", "Together these used 4.8 vCPU-minutes."]}}